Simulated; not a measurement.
{"formula": "CaNi6Cu6", "space_group": "Immm", "property": "optical response and colour of a metal", "method": {"name": "r²SCAN", "program": "dft", "known_error": "In our tests on 21 metals, its reflectance near 633 nm missed the measured one by 4 percentage points in the median, but by 19 to 28 in copper, TiN and AuAl₂, and in an earlier test by 38 in VN."}, "notes": ["The spectrum is that of independent particles, without local fields or spin–orbit coupling. The free electrons' damping isn't calculated, but taken as 0.1 eV. The transitions between bands are smeared by 0.1 eV, and their lifetimes, which would smooth peaks and dips, are left out.", "A reflectance is a flat surface's at normal incidence, and the colour is that of its mirror reflection in daylight. They and ε are means over polarisations. The film is free-standing and has that mean ε, and the sunlight is AM1.5G. The sphere is far smaller than the wavelength, and a value for a range is a mean over photon energy.", "r²SCAN puts the filled d bands of Cu too high, so any transitions from them begin too low, in a true metal by some tenths of an eV.", "The lowest plasmon is taken as the first energy at which ε₁ rises through zero with an ε₂ under 2, or under 5 if that zero is sharp. The strongest peak of energy loss can lie far higher. Over 8 eV ε₁ often grazes zero, so the plasmon can be many eV wide, and another zero could have counted. Its energy hasn't been tested against measurement."], "values": {"unscreened_plasma_energy_of_free_electrons_eV": 3.99, "least_unscreened_plasma_energy_over_polarisations_eV": 3.35, "polarisation_of_plasmon_and_onset": "along a", "lowest_plasmon_eV": 8.87, "interband_onset_eV": null, "reflectance_percent": {"450 nm": 53, "550 nm": 57, "633 nm": 60, "650 nm": 60}, "permittivity_at_633_nm": {"ε1": -6.3, "ε2": 18}, "interband_ε2": {"0.5 eV": 86, "0.75 eV": 54, "1 eV": 36, "1.25 eV": 30, "1.5 eV": 24, "2 eV": 17, "3 eV": 12, "5 eV": 6.7}, "plasmonic_quality_−ε1/ε2_at_633_nm": 0.36, "colour_CIELAB": {"L*": 80, "a*": 0, "b*": 4, "C*": 4}, "sunlight_absorbed_by_an_opaque_piece_percent": 36, "daylight_through_a_10_nm_film_percent": 26, "width_of_hyperbolic_range_eV": 0.0, "absorption_of_a_small_sphere_in_water_um2_per_um3": {"400 to 700 nm": 18, "700 to 1350 nm": 4.9}, "mean_interband_ε2_from_800_to_2500_nm": 42}, "structure": {"cell": {"a": 4.688, "b": 8.22, "c": 8.276}, "sites": [["Ca", "2a", 0, 0, 0], ["Ni", "4j", 0.5, 0, 0.2307], ["Ni", "8k", 0.25, 0.25, 0.25], ["Cu", "4g", 0, 0.3544, 0], ["Cu", "4h", 0, 0.2799, 0.5], ["Cu", "4i", 0, 0, 0.3519]], "relaxed_in": "r²SCAN", "starting_structure": "a calculated one from the Alexandria database"}, "ground_state": {"method": "r²SCAN", "program": "dft", "energy_above_hull_meV_per_atom": 48, "magnetic_order": "none"}, "notes_on_the_results": {"notes": ["The free electrons' plasma energy is 3.99 eV (4.3 along a, 4.2 along b and 3.3 along c). The plasmon is given for light polarised along a, where the crystal conducts best. With the transitions between bands, the lowest plasmon lies at 8.87 eV, where that polarisation's ε₁ rises through zero and ε₂, with the free electrons' part, is 1.7. By axis, the lowest plasmons are: none under 8 eV along a, none under 8 eV along b and 7.95 eV along c.", "For light polarised along a, the ε₂ of the transitions between bands is already over 1 at 0.3 eV, the lowest energy that is looked at, so no onset is given. A clear window, in which it stays under 1 just above the plasmon, is looked for only where the plasmon lies under 5 eV.", "The absorption of a small sphere of it in water has no strong, clear peak between 0.5 and 5 eV, but rises to 77 μm² per μm³ by 5 eV. The sphere's plasmon needs ε₁ near −3.5 and a small ε₂."]}, "run_times": {"this_property": ["r²SCAN single point with independent-particle optics (13 atoms, 360 k-points, 205 bands, k·p interpolation between the k-points): 6.0 min on 4 vCPUs (Intel Xeon)."]}}